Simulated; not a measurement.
{"formula": "Ba2YTaO6", "space_group": "Fm-3m", "property": "point defect", "of": {"defect": "Ta vacancy"}, "method": {"name": "HSE06 supercell at one k-point, with the atoms held where r²SCAN left them after a search in PBEsol, and corrected for its size", "program": "VASP 6.6.1, with our DFT code for the band gap and the permittivities, and pydefect 0.10.1 for the correction"}, "notes": ["Each charge's spin was chosen at a k-point that splits degenerate levels, and in PBEsol unless another came close there, so a higher one may be the true one. Only the nearest neighbours are listed, so longer bonds may be left out.", "In such a compound of Ta, HSE06's gap may be too wide as well as too narrow, and the levels' depths err with it.", "The remaining notes are on the crystal's structure and ground state.", "In a wide-gap oxide of Ti, V, Nb, Ta, Mo or W, the gap in r²SCAN is typically 0 to 15% below the measured edge of absorption, by our tests."], "caution": "Some of these results are doubtful; see the notes after them.", "values": {"host_band_gap_eV": 4.96, "stable_charges": null, "transition_levels": [{"charges": "+3/+2", "above_valence_band_eV": 1.11, "below_conduction_band_eV": 3.85}, {"charges": "+2/-1", "above_valence_band_eV": null, "below_conduction_band_eV": null}, {"charges": "-1/-5", "above_valence_band_eV": null, "below_conduction_band_eV": null}]}, "structure": {"cell": {"a": 8.458}, "sites": [["Ba", "8c", 0.25, 0.25, 0.25], ["Y", "4a", 0, 0, 0], ["Ta", "4b", 0.5, 0.5, 0.5], ["O", "24e", 0.2643, 0, 0]], "relaxed_in": "r²SCAN", "starting_structure": "a calculated one from the Materials Project"}, "ground_state": {"method": "r²SCAN", "program": "our DFT code", "energy_above_hull_meV_per_atom": 0, "magnetic_order": "none"}, "notes_on_the_results": {"notes": ["The perfect crystal gains by a distortion that a defect or a carrier set off in another calculation, so it is probably unstable at 0 K, and these numbers are for the undistorted form.", "Charges from +3 to −5 were calculated, in a supercell of 60 atoms whose images lie 10.4 Å apart. There, at one mean-value k-point, away from Γ, VASP relaxed 64 defect structures with PBEsol, and then, with r²SCAN, the best at each charge that the defect held. A relaxation stops, often at its first step in the second functional, once it is predicted to gain under 4 meV more in the first or 8 meV in the second, and that gain is counted. One that runs out of steps may have up to 50 meV left. The size correction (after Kumagai and Oba) uses a static permittivity of 44.", "VASP then ran HSE06 on nine of the defect's structures and on the perfect cell, with the atoms held. Those are the states that were stable in r²SCAN or might become so, and the hybrid hasn't tested any other charge. The valence-band top is the perfect cell's highest level, moved by r²SCAN's step from its k-point to the true top, and the gap of 5.0 eV is HSE06's by our DFT code. These values leave out spin–orbit coupling, which narrows the ground state's gap by 0.07 eV.", "The study in r²SCAN has these doubts. The closed shell at a charge of −3 came out unstable beside a stable open one, from whose structure it wasn't started. So a lower form or spin of it may have been missed, and its energy and levels aren't settled. The hybrid ran only on its structures, so a level beside a charge of −3 isn't settled here either.", "A hybrid can put a charge's structures and spins in another order than r²SCAN does, and tends to favour bonds between anions. So any other one that r²SCAN had relaxed was to be repeated too, if by r²SCAN's differences of energy it would come within 0.2 eV of being stable in HSE06, or within 0.8 eV where it has more such bonds than r²SCAN's choice. None came so near.", "As the Fermi level rises through the gap, the defect's charge seems to go from +3 to +2, then −1, then −5. (+3/+2) lies 1.11 eV above the valence-band top and 3.85 eV below the conduction-band bottom.", "At a charge of −5, its 6 nearest O (at first 1.99 Å away) move about 0.25 Å outwards. At a charge of −1, one O atom nearby moves 1.7 Å, and then has 2 O at 1.47 Å. At a charge of +2, with one unpaired electron and 88% of the atoms' spin on two O, one O atom nearby moves 1.7 Å, and then has 2 O at 1.45 Å, while one other O atom moves 1.0 Å, and 5 atoms have between them formed 3 O–O bonds of 1.39 to 1.45 Å. At a charge of +3, with two unpaired electrons and 85% of the atoms' spin on three O, one O atom nearby moves 1.7 Å, and then has 2 O at 1.43 Å, while one other O atom moves 1.3 Å, and 5 atoms have between them formed 3 O–O bonds of 1.36 to 1.44 Å.", "At a charge of +2, HSE06 leaves a force of 2.3 eV/Å, net of any in the perfect cell, on an atom, so that state might gain up to some tenths of an eV by relaxing.", "At a charge of −3 or above, the vacancy's holes can bond the anions around it in many ways. So further starting structures brought those anions together, or moved one towards the empty site. The most promising new structures, if any, were also relaxed in r²SCAN, and count where it finds them clearly lower. A still lower one isn't ruled out. At a charge of −5 the correction for the cell's size is 2.9 eV. It takes the charge as a point, and hasn't been tested here at so high a charge, so what rests on that state is less sure than usual. Not every starting structure settled in the search for a distortion that traps a hole at a charge of −5, so a lower state at a charge of −4 may have been missed.", "Another form of this crystal is 1 meV per atom lower, so this one may be unstable to a distortion that this supercell can't hold.", "Separate calculations, on this crystal or similar ones, suggest that, at a charge of −2, −3, −4 or −5, the vacancy may have a lower structure than this search found, in which an atom of another element has left its own site for the empty one. So the values that this is estimated to change most aren't given, and others may be off by some tenths of an eV. The other values and notes are for the structures that were found, which may persist behind a barrier that wasn't calculated."], "on_the_method": {"known_error": "This sort of defect wasn't checked systematically, but donors' levels deeper than 0.1 eV were 0.3 eV from measured ones on average, and anion vacancies' 0.5 eV."}}, "run_times": {"this_property": ["Our DFT code, HSE06 single point (10 atoms, 4×4×4 k-mesh): 15 s on 16 vCPUs (AMD EPYC).", "Our DFT code, r²SCAN single point with band energies (10 atoms, 5×5×5 k-mesh, bands at 4 k-points): 6 s on 4 vCPUs (AMD EPYC).", "Our DFT code, r²SCAN DFPT Γ-point phonons, permittivity and Born charges with their ground state (10 atoms, 4×4×4 k-mesh, further k-points of its own for the field's response): 40 s on 4 vCPUs (Intel Xeon).", "pydefect, finite-size charge corrections, 86 runs: 1 to 3 s each on 4 vCPUs, summing to 3.1 min.", "Its runs, timed or not, include those on the perfect crystal, and the semilocal search for the defect's structures."]}}